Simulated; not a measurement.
{"formula": "SrCu2O4", "space_group": "I4_1/a", "property": "self-trapping of a carrier as a small polaron", "of": {"carrier": "hole"}, "method": {"name": "r²SCAN supercell at one k-point, searched from several distortions in PBEsol, with the carrier's self-interaction avoided by taking its energy from an orbital of the distorted, neutral cell and its forces from a run with a twentieth of it, and corrected for the cell's size", "program": "VASP 6.6.1, with our DFT code for the permittivities, and pydefect 0.10.1 for the correction", "known_error": "In 34 cases in oxides and halides, of which only three were free holes, it agreed with measurement on whether a carrier traps itself."}, "notes": ["A starting distortion around a single atom was calculated for O and Cu, and for no other element.", "The remaining notes are on the crystal's structure and ground state.", "In our tests on oxides and fluorides of Cu or Ag that is beyond divalent, the gap in r²SCAN was typically 45 to 65% narrower than HSE06's, which may itself be too wide."], "caution": "Some of these results are doubtful; see the notes after them.", "values": {"trapping_energy_eV": 0.0}, "structure": {"origin_choice": 2, "cell": {"a": 5.954, "c": 9.464}, "sites": [["Sr", "4a", 0, 0.25, 0.125], ["Cu", "8d", 0, 0, 0.5], ["O", "16f", 0.1426, 0.0103, 0.3283]], "relaxed_in": "r²SCAN", "starting_structure": "a calculated one, made by putting other elements into a structure from the Materials Project or the Crystallography Open Database and relaxing it with the learned potential PET-OMat"}, "ground_state": {"method": "r²SCAN", "program": "our DFT code", "energy_above_hull_meV_per_atom": 0, "magnetic_order": "none"}, "notes_on_the_results": {"notes": ["The supercell has 70 atoms, and its images lie 9.5 Å apart. In that cell, at one mean-value k-point, away from Γ, VASP relaxed four starting distortions with PBEsol, and then with r²SCAN the lowest that stayed localised and the likeliest that didn't. In r²SCAN, at that k-point, the undistorted cell's highest filled orbital is 73% on O and 26% on Cu, counting only what lies within spheres about the atoms.", "No self-trapped hole was found. Held on and around one O (one with 2 Cu and 2 Sr neighbours), it costs 0.09 eV more than a free hole at the valence-band top, and is on the verge of spreading out. So the trapping energy is given as 0, though that cost is within this method's error. A large polaron, wider than the cell, isn't ruled out."]}, "run_times": {"this_property": ["Our DFT code, r²SCAN single point (14 atoms, 4×4×4 k-mesh): 5 s on 4 vCPUs (Intel Xeon 6975P-C).", "Our DFT code, r²SCAN DFPT Γ-point phonons, permittivity and Born charges with their ground state (14 atoms, 128 k-points, further k-points of its own for the field's response): 48 s on 16 vCPUs (Intel Xeon).", "pydefect, finite-size charge corrections, 5 runs: 3 s each on 4 vCPUs (AMD EPYC), summing to 15 s."]}}